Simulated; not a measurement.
{"formula": "Ba3ScB9O18", "space_group": "P6_3/m", "property": "Bader charges", "method": {"name": "r²SCAN, with Bader's analysis of the density", "program": "our DFT code", "known_error": "In our tests on over 100 crystals, our DFT code's and VASP's mean charges of an element differed by 0.01 e in the median, and by about 0.3 e at most, in perchlorates, where our DFT code's match a calculation with all the electrons."}, "notes": ["Sites are numbered by element in the order of the structure's list, and are given only where an element's atoms differ by 0.05 e or more.", "A Bader charge is not an oxidation state: in a salt it's usually smaller, and in an alloy it also counts how the atoms share the space.", "Our own script averages the atoms' charges, and gives any maximum of the density on a bond between two like atoms of a non-metal or metalloid to those atoms.", "The remaining notes are on the crystal's structure and ground state.", "The gap in r²SCAN is typically 20 to 30% too narrow, by our tests."], "structure": {"cell": {"a": 7.165, "c": 16.418}, "sites": [["Ba", "2a", 0, 0, 0.25], ["Ba", "4f", "1/3", "2/3", 0.1268], ["Sc", "2b", 0, 0, 0], ["B", "6h", 0.4947, 0.115, 0.25], ["B", "12i", 0.1691, 0.4447, 0.5787], ["O", "6h", 0.0844, 0.4163, 0.25], ["O", "6h", 0.4564, 0.2894, 0.25], ["O", "12i", 0.012, 0.2413, 0.5781], ["O", "12i", 0.1199, 0.6116, 0.5785]], "relaxed_in": "r²SCAN", "starting_structure": "a calculated one from the Materials Project"}, "values": {"mean_charges_e": {"Ba": 1.7, "Sc": 2.2, "B": 2.41, "O": -1.61}, "charges_of_unlike_sites_e": {"O1": -1.58, "O2": -1.66, "O3": -1.57, "O4": -1.65}, "mean_basin_volumes_Å3": {"Ba": 24.3, "Sc": 8.4, "B": 1.5, "O": 15.0}}, "ground_state": {"method": "r²SCAN", "program": "our DFT code", "energy_above_hull_meV_per_atom": 1, "magnetic_order": "none"}, "run_times": {"this_property": ["Our DFT code, r²SCAN single point with Bader charges (62 atoms, 81 k-points): 26 s on 16 vCPUs (AMD EPYC)."]}}